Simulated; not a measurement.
{"formula": "K4ScNp3S8", "space_group": "R-3m", "property": "relaxed structure and formation energy", "method": {"name": "r²SCAN+rVV10", "program": "dft", "known_error": "On compounds of Pa to Cm in our tests, with or without rVV10, it missed over 50 measured formation enthalpies by 0.07 to 0.08 eV per atom and 147 volumes by 2.2% on average."}, "notes": ["A learned potential took the relaxation's first steps, and DFT finished it. No distortion of lower symmetry was looked for, except any that an order of spins or orbitals brings, so the crystal may be unstable against one.", "The values with spin–orbit coupling rest on a further run, with no atom moved and the spins started along c. All the others leave it out. With Pa to Cm we haven't tested the coupling's effect on the formation energy against measurement, and it can differ much between functionals and between programs.", "The hull is built from a list of measured and predicted phases of these elements, in the same method. Most of those were relaxed by a learned potential and then loosely by DFT, which in a few left the potential's cell as it was.", "In our tests the cohesive energies of 22 transition metals missed by 0.4 eV per atom on average, and a compound carries its elements' errors in proportion.", "In our tests the cohesive energies of Th to Cm missed by up to 1 eV per atom.", "A label such as K1 counts that element's sites, in the structure's order.", "The formation energy is relative to bcc K, hcp Sc (ferromagnetic in r²SCAN+rVV10, unlike the real metal; the moments lower that metal by about 40 meV per Sc atom), α-Np and orthorhombic S₈.", "Our list of phases has no other structure of this formula, so none was compared.", "A partly filled 5f shell has several states in r²SCAN, and a calculation can end in one that is up to 0.1 eV per atom above the lowest, with another gap and another ranking of the magnetic orders.", "The moments on neptunium are the spins alone, without the orbital moment, which opposes the spin and is usually as large or larger. The real moments on neptunium, and their order, may be quite different, or they may vanish.", "Neptunium has no stable isotope, so this crystal is radioactive.", "Its two gaps alone don't show whether spin–orbit coupling has inverted the bands.", "With spin–orbit coupling a gap in r²SCAN+rVV10 is usually too narrow, unless the bands are inverted, so it needn't be nearer the real one than the gap without.", "r²SCAN+rVV10 can choose the wrong magnetic order, or give one to a crystal that really has none."], "caution": "Some of these results are doubtful; see the notes after them.", "structure": {"cell": {"a": 8.139, "c": 21.72}, "sites": [["K", "3a", 0, 0, 0], ["K", "9e", 0.5, 0, 0], ["Sc", "3b", 0, 0, 0.5], ["Np", "9d", 0.5, 0, 0.5], ["S", "6c", 0, 0, 0.2364], ["S", "18h", 0.1584, 0.8416, 0.5672]], "relaxed_in": "r²SCAN+rVV10", "before_relaxation": {"source": "a calculated one from the Alexandria database", "space_group": "R-3m", "cell": {"a": 8.063, "c": 22.033}, "sites": [["K", "3a", 0, 0, 0], ["K", "9e", 0.5, 0, 0], ["Sc", "3b", 0, 0, 0.5], ["Np", "9d", 0.5, 0, 0.5], ["S", "6c", 0, 0, 0.2337], ["S", "18h", 0.1611, 0.8389, 0.566]]}}, "values": {"formation_energy_eV_per_atom": -1.958, "energy_above_hull_meV_per_atom": 12, "cohesive_energy_eV_per_atom": 4.91, "band_gap_eV": 0.35, "density_g_per_cm3": 4.67, "volume_Å3_per_atom": 25.96, "magnetic_order": "ferromagnetic", "kind_of_order_is_decided_in_this_method": false, "net_moment_μB_per_formula_unit": 12.0, "formation_energy_with_spin_orbit_eV_per_atom": -1.922, "band_gap_with_spin_orbit_eV": 0.14, "dimensions_of_bonding": 3, "is_polar": false, "nearest_neighbours_Å": {"Sc–S": 2.67, "Np–S": 2.8, "K–S": 3.15}, "neighbours": {"K1": "6 S at 3.28 Å [KS₆ octahedron, angles 81 to 99°]", "K2": "6 S at 3.15 Å [KS₆ octahedron, angles 76 to 104°]", "Sc": "6 S at 2.67 Å [ScS₆ octahedron]", "Np": "6 S (2 at 2.80 and 4 at 2.82 Å) [NpS₆ octahedron, angles 81 to 99°]", "S1": "3 Np at 2.80 Å and 3 K at 3.15 Å", "S2": "1 Sc at 2.67 Å, 2 Np at 2.82 Å and 3 K (2 at 3.15 and 1 at 3.28 Å)"}, "lowest_mixture_of_other_formulas": [{"formula": "KNpS2", "space_group": "R-3m", "share_of_atoms": 0.75, "formation_energy_eV_per_atom": -1.941, "structure_is_from": "Alexandria"}, {"formula": "KScS2", "space_group": "R-3m", "share_of_atoms": 0.25, "formation_energy_eV_per_atom": -2.056}], "energy_above_that_mixture_meV_per_atom": 12}, "notes_on_the_results": {"notes": ["Through its 6 S, Sc shares edges with 6 Np. Through its 6 S, Np shares edges with 2 Sc and 4 Np. That count leaves out K.", "The magnetic order is undecided, since the lowest states are too close to rank with confidence.", "The gap depends on the order: in r²SCAN+rVV10 and on the same k-points, another state, with opposed spins and no net moment, has a gap that is 0.13 eV wider.", "Whether the band gap is direct is left open, since the calculated cell is nearly 4 copies of a smaller one, whose bands it folds together. r²SCAN puts the filled 5f levels of neptunium too high and the empty ones too low, so the real gap may be much wider than r²SCAN's.", "A run with spin–orbit coupling can settle in several states, so it was started both afresh and from the saved density of a run without the coupling. The start from the density gives the values with the coupling, since it ended 16 meV per Np atom below the fresh start, which had a gap of 0.05 eV. These starts can't rule out a still lower state. Each run that read the density was on the DFT code, and its time includes a repeat of the run that saved it."]}, "run_times": {"relaxation_and_ground_state": ["The learned potential PET-OMat, first guess at the structure, which DFT may not use (16 atoms): 9 s on 4 vCPUs (Intel Xeon).", "r²SCAN+rVV10 single point (16 atoms, 3×3×3 k-mesh, spin-polarised): 2.1 min on 4 vCPUs (Intel Xeon).", "r²SCAN+rVV10 single point, 9 runs (spin-polarised): from 44 s (16 atoms, 4×4×4 k-mesh, light settings) to 18 min (32 atoms, 32 k-points, light settings) on 16 vCPUs, summing to 38 min.", "r²SCAN+rVV10 relaxation (16 atoms, 4×4×4 k-mesh, spin-polarised, 6 steps): 4.3 min on 16 vCPUs (Intel Xeon).", "r²SCAN+rVV10 single point with band energies, 3 runs (16 atoms, spin-polarised): from 79 s (3×3×3 k-mesh, bands at 8 k-points) to 3.2 min (100 k-points, bands at 3 k-points) on 16 vCPUs (Intel Xeon), summing to 7.1 min.", "r²SCAN+rVV10+SOC single point with band energies, 2 runs (16 atoms, 3×3×3 k-mesh): 8.2 min (bands at 8 k-points) and 13 min (with a search for the band edges over many further k-points) on 16 vCPUs (Intel Xeon).", "r²SCAN+rVV10+SOC single point with band energies, 2 runs (16 atoms, 3×3×3 k-mesh): 12 min (bands at 8 k-points) and 25 min (with a search for the band edges over many further k-points) on 4 vCPUs (Intel Xeon).", "Together these used 22 vCPU-hours."]}}